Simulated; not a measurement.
{"formula": "Ca4LaO(BO3)3", "space_group": "Cm", "property": "orbital make-up of the electronic states", "method": {"name": "r²SCAN, with Löwdin's projections of the states", "program": "our DFT code", "known_error": "In our tests on 61 crystals, our DFT code and VASP agreed within 0.05 eV on a centre and 1 point on a share nine times in ten, but another choice of orbitals often changes a share by 10 to 60% of itself, and typically moves a centre by 0.1 eV, or by 0.3 for an early metal's d and 0.7 for a metal's p."}, "notes": ["Our DFT code projects the states on free atoms' orbitals, made orthogonal by Löwdin's method, and our own script averages over energy, so counts and shares are approximate.", "A shell's centre is the mean energy of the middle 80% of its filled states, over all its element's atoms, and its marks are the means around their 10% and 90% points. Its count includes its share of the bonds, so a formally empty shell has one too.", "What a shell has below the lowest energy that is counted, as in the 2s bands of N, O and F, is left out, so its count can be short.", "Energies are from the valence-band top, and states are counted down to −12 eV. A shell may have gaps between its marks, so its centre is a mean and needn't be a level. Weight in a distant band can pull a mark far out, and the centre too.", "The shares of the highest filled and the lowest empty state are means over any states that are degenerate with them. Those within 0.3 eV can differ, since a flatter band nearby can outweigh that state.", "The rest of the states lies in shells that aren't named, such as most elements' outer s, or in no orbital, as between the atoms. At the lowest empty state it is so large that the named shells are a poor description. Most metals' empty p shells aren't projected on, so their neighbours' counts and shares take in part of that weight.", "The empty d shell of Ca is projected on for the shares, and not for the counts.", "The d shells of Ca and La are wide enough to take in part of the neighbours' states, so their weight in the filled states can be too high.", "The f shell of La is empty in the free atom, so its count is mixed in from other states, and its weight in the filled states depends much on the projection.", "r²SCAN puts the empty f levels of La too low, so their share of the lowest empty states can be too high.", "The remaining notes are on the crystal's structure and ground state.", "The gap in r²SCAN is typically 20 to 30% too narrow, by our tests."], "values": {"filled_shells": {"La 5d": {"electrons_per_atom": 1.1, "centre_eV": -2.23, "lower_mark_eV": -4.7, "upper_mark_eV": -0.8}, "La 4f": {"electrons_per_atom": 0.2, "centre_eV": -1.2, "lower_mark_eV": -3.6, "upper_mark_eV": -0.4}, "B 2p": {"electrons_per_atom": 1.1, "centre_eV": -4.14, "lower_mark_eV": -4.6, "upper_mark_eV": -3.4}, "O 2p": {"electrons_per_atom": 5.1, "centre_eV": -2.32, "lower_mark_eV": -5.0, "upper_mark_eV": -0.6}}, "shares_within_0.3_eV_of_the_valence_band_top_percent": {"O 2p": 95, "Ca 3d": 3, "the rest": 2}, "shares_within_0.3_eV_of_the_conduction_band_bottom_percent": {"La 5d": 30, "Ca 3d": 24, "La 4f": 9, "O 2p": 6, "B 2p": 3, "the rest": 28}, "shares_of_the_highest_filled_state_percent": {"O 2p": 97, "Ca 3d": 2, "the rest": 1}, "shares_of_the_lowest_empty_state_percent": {"Ca 3d": 18, "La 4f": 3, "O 2p": 1, "B 2p": 1, "the rest": 75}}, "structure": {"cell": {"a": 8.147, "b": 16.047, "c": 3.628, "beta": 101.41}, "sites": [["Ca", "4b", 0, 0.1144, 0], ["Ca", "4b", 0.1287, 0.3186, 0.3379], ["La", "2a", 0.3533, 0, 0.6652], ["B", "2a", 0.7411, 0, 0.3764], ["B", "4b", 0.3129, 0.1958, 0.7577], ["O", "2a", 0.1734, 0, 0.0819], ["O", "2a", 0.5682, 0, 0.279], ["O", "4b", 0.1601, 0.1688, 0.5587], ["O", "4b", 0.3221, 0.2706, 0.9453], ["O", "4b", 0.326, 0.4252, 0.4247], ["O", "4b", 0.4554, 0.1485, 0.7629]], "relaxed_in": "r²SCAN", "starting_structure": "a measured one from the Crystallography Open Database"}, "ground_state": {"method": "r²SCAN", "program": "our DFT code", "energy_above_hull_meV_per_atom": 1, "magnetic_order": "none"}, "run_times": {"this_property": ["Our DFT code, r²SCAN single point with density of states, 2 runs (18 atoms, 112 k-points, 1,024-point k-mesh for the density of states): 45 to 55 s each on 16 vCPUs (AMD EPYC).", "Of these, the runs added for the analysis of the shells used 12 vCPU-minutes.", "Of these, the runs added for the analysis of the band edges used 15 vCPU-minutes."]}}